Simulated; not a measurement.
{"material": "amorphous Si₀.₉Zn₀.₁O₁.₉ on 4H-SiC", "family": "amorphous insulators on GaN and silicon carbide", "design": {"channel": "4H-SiC", "host": "Si", "guest": "Zn", "share": 0.1, "nitrogen": 0}, "what": "one cell of amorphous Si₀.₉Zn₀.₁O₁.₉", "formula": "Zn4O76Si36", "method": "Quenched from the melt with the learned potential PET-MAD, which also gave the vibrations, and relaxed with its cell in r²SCAN (our DFT code). The gap with vibrations is from one snapshot, so its difference from the gap at rest is noisy. A gap is at Γ. It passes over one filled level for every 20 anions, and up to as many empty ones that are spread over fewer than ten atoms. The optical permittivity is from r²SCAN in VASP.", "check_against_measurements": {"summary": "Barriers for holes were compared with 18 photoemission values from three groups, mostly of simple oxides on GaN. A change of insulator within one group's values was 0.63 eV off, against 1.03 eV for predicting no change, but among the metal oxides alone it was hardly better than predicting no change. Barriers for electrons failed the same check (1.6 eV off, no better than no change), and oxynitrides, the interface's own dipole and the other properties are unchecked.", "properties": {"barrier for holes": {"bar": "missed, with an error in a change of 0.63 eV, where 0.5 was allowed and predicting no change gives 1.03", "least_change_taken_as_resolved": "0.65 eV"}}, "failed": {"barrier for electrons": "an error in a change of 1.63 eV, against a bar of 0.50 and 1.60 for predicting no change"}}, "known_limit": "Against 12 measured cases on GaN and SiC, ten of this method's conduction edges were within about 0.8 eV, as often high as low. MgO's was about 3 eV too low, and that of an oxide of Al and Ti 1.5 eV too high. So a change in the barrier for electrons between insulators was no better than predicting none.", "caveats": ["By our own rule, a cell is partly crystallised if its cations' strongest Bragg peak is over half a perfect crystal's. Glassy ones have 0.15 to 0.4 of it, and some lie between.", "The hybrid's gaps of these glasses can miss those of real films by about 2 eV either way. Silica's is 9.9 eV against a measured 8.9 (Afanas'ev and Stesmans, 2000), and MgO's barriers on GaN are 2.3 eV for holes and 0.1 for electrons, against a measured 1.2 and 2.8 (Supardan and colleagues, 2019)."], "quench_ps": 13.8, "partly_crystallised": false, "density_g_cm3": 2.404, "optical_permittivity_zz": 2.211, "gap_ev": {"r2scan": 4.442, "hse06": 5.741, "dielectric_dependent_pbe0": 8.667, "dielectric_dependent_pbe0_with_vibrations": 8.04}, "cations": {"Si": {"anions_around": 4.0, "median_bond_angstrom": 1.619}, "Zn": {"anions_around": 3.25, "median_bond_angstrom": 1.909}}, "largest_force_left_ev_angstrom": 0.029, "structure_from_learned_potential": {"lattice_angstrom": [[11.99, 0.0, 0.0], [0.0, 11.99, 0.0], [0.0, 0.0, 11.99]], "sites_fractional": [["O", 0.7177, 0.014, 0.8256], ["Zn", 0.5522, 0.5268, 0.3381], ["O", 0.0646, 0.137, 0.4888], ["Si", 0.9077, 0.2062, 0.9918], ["Si", 0.2179, 0.9206, 0.1159], ["O", 0.8398, 0.4942, 0.4818], ["O", 0.6468, 0.5868, 0.5106], ["Si", 0.5037, 0.0759, 0.4009], ["Si", 0.2948, 0.0074, 0.9012], ["O", 0.3985, 0.2882, 0.6744], ["O", 0.8863, 0.6614, 0.8495], ["O", 0.5723, 0.7371, 0.6434], ["O", 0.3125, 0.6869, 0.7495], ["O", 0.7449, 0.6485, 0.0205], ["Si", 0.4157, 0.3658, 0.7833], ["O", 0.0106, 0.1839, 0.9083], ["O", 0.7316, 0.8209, 0.1829], ["Si", 0.6896, 0.9427, 0.5083], ["O", 0.9083, 0.9331, 0.2139], ["O", 0.042, 0.5136, 0.5451], ["O", 0.5913, 0.1882, 0.851], ["Zn", 0.8954, 0.0961, 0.4471], ["O", 0.3977, 0.867, 0.649], ["Si", 0.3435, 0.5944, 0.8424], ["O", 0.0033, 0.1083, 0.2947], ["O", 0.08, 0.1795, 0.7061], ["Si", 0.7085, 0.4667, 0.4909], ["Si", 0.2969, 0.8191, 0.7267], ["O", 0.5071, 0.1648, 0.0601], ["Si", 0.4761, 0.6779, 0.1896], ["O", 0.1395, 0.6223, 0.1413], ["Si", 0.5831, 0.523, 0.8453], ["Si", 0.2396, 0.6736, 0.0676], ["O", 0.8828, 0.339, 0.2704], ["O", 0.153, 0.326, 0.5583], ["Si", 0.7165, 0.1487, 0.8226], ["O", 0.3449, 0.3146, 0.4602], ["O", 0.4649, 0.646, 0.319], ["O", 0.5413, 0.8811, 0.8099], ["O", 0.1023, 0.9896, 0.1333], ["Si", 0.1402, 0.1963, 0.5919], ["O", 0.6267, 0.0186, 0.4155], ["Si", 0.7863, 0.2701, 0.5935], ["O", 0.6911, 0.5751, 0.7845], ["Si", 0.115, 0.1545, 0.3597], ["O", 0.1821, 0.065, 0.8572], ["Si", 0.0214, 0.6101, 0.206], ["Si", 0.8767, 0.4032, 0.1554], ["O", 0.1587, 0.691, 0.4959], ["O", 0.8889, 0.512, 0.6999], ["O", 0.6513, 0.4185, 0.3782], ["O", 0.2656, 0.1448, 0.5794], ["Si", 0.6756, 0.5425, 0.0685], ["Si", 0.5742, 0.1393, 0.1779], ["O", 0.517, 0.8033, 0.1634], ["O", 0.919, 0.1121, 0.0894], ["O", 0.7918, 0.6979, 0.6406], ["O", 0.7946, 0.1935, 0.921], ["O", 0.6961, 0.3731, 0.5882], ["Si", 0.0586, 0.0994, 0.8145], ["O", 0.2159, 0.8919, 0.4472], ["O", 0.1527, 0.2832, 0.3466], ["O", 0.1835, 0.8387, 0.6585], ["O", 0.2018, 0.8028, 0.0536], ["O", 0.4777, 0.6069, 0.8695], ["O", 0.6283, 0.9113, 0.0056], ["O", 0.0429, 0.5906, 0.337], ["O", 0.2602, 0.6139, 0.9476], ["O", 0.6813, 0.214, 0.1917], ["Si", 0.6783, 0.7077, 0.566], ["Si", 0.1135, 0.5752, 0.4487], ["Si", 0.376, 0.2244, 0.5587], ["O", 0.7521, 0.4607, 0.1402], ["O", 0.5375, 0.4226, 0.7689], ["O", 0.7373, 0.802, 0.857], ["O", 0.4958, 0.1545, 0.2911], ["O", 0.3262, 0.4681, 0.7934], ["O", 0.9086, 0.3279, 0.0463], ["Si", 0.5281, 0.8601, 0.678], ["Si", 0.8645, 0.8185, 0.1575], ["Si", 0.2828, 0.9592, 0.355], ["Zn", 0.9413, 0.9368, 0.6426], ["O", 0.358, 0.6603, 0.1293], ["O", 0.9374, 0.717, 0.2053], ["O", 0.6007, 0.0058, 0.1882], ["O", 0.4114, 0.2942, 0.8984], ["O", 0.2152, 0.4889, 0.4194], ["O", 0.5726, 0.5877, 0.1457], ["O", 0.9626, 0.5071, 0.1467], ["O", 0.7579, 0.192, 0.6998], ["O", 0.2216, 0.0797, 0.3354], ["O", 0.6952, 0.8088, 0.4773], ["O", 0.8834, 0.8149, 0.0222], ["Si", 0.8154, 0.7316, 0.9408], ["Si", 0.8146, 0.613, 0.745], ["Si", 0.9844, 0.036, 0.1759], ["Si", 0.6554, 0.9064, 0.8757], ["O", 0.2769, 0.8979, 0.235], ["O", 0.299, 0.8855, 0.8435], ["O", 0.6072, 0.9504, 0.6163], ["O", 0.912, 0.3261, 0.6024], ["O", 0.4057, 0.0796, 0.8772], ["O", 0.6236, 0.4751, 0.9645], ["O", 0.7856, 0.2103, 0.471], ["Si", 0.926, 0.4601, 0.5816], ["Si", 0.4805, 0.1806, 0.9283], ["O", 0.0117, 0.8603, 0.5286], ["O", 0.2941, 0.996, 0.0359], ["Si", 0.1378, 0.8204, 0.5316], ["Zn", 0.744, 0.2813, 0.3178], ["Si", 0.2178, 0.3579, 0.4425], ["Si", 0.6203, 0.885, 0.1371], ["O", 0.816, 0.9858, 0.5326], ["O", 0.4779, 0.1506, 0.5125], ["O", 0.977, 0.0012, 0.7773], ["O", 0.4098, 0.9787, 0.3928]]}, "structure_after_r2scan": {"lattice_angstrom": [[11.888, 0.11, 0.021], [0.11, 12.113, -0.011], [0.021, -0.011, 11.936]], "sites_fractional": [["O", 0.7234, 0.0185, 0.8193], ["Zn", 0.5502, 0.5445, 0.3361], ["O", 0.0613, 0.1356, 0.498], ["Si", 0.9014, 0.2036, 0.9985], ["Si", 0.2186, 0.9235, 0.1167], ["O", 0.835, 0.4939, 0.4786], ["O", 0.643, 0.593, 0.5079], ["Si", 0.4993, 0.0674, 0.4014], ["Si", 0.2946, 0.0014, 0.9006], ["O", 0.4028, 0.2905, 0.6726], ["O", 0.8882, 0.654, 0.8477], ["O", 0.5774, 0.7417, 0.6466], ["O", 0.3202, 0.6866, 0.7439], ["O", 0.7414, 0.6596, 0.0147], ["Si", 0.4158, 0.3657, 0.7841], ["O", 0.0063, 0.1756, 0.9173], ["O", 0.7407, 0.8266, 0.1815], ["Si", 0.6919, 0.9416, 0.5053], ["O", 0.927, 0.9221, 0.21], ["O", 0.0384, 0.508, 0.5406], ["O", 0.5856, 0.1842, 0.8515], ["Zn", 0.8856, 0.1033, 0.4435], ["O", 0.3998, 0.8697, 0.6486], ["Si", 0.3454, 0.596, 0.84], ["O", 0.999, 0.1036, 0.3015], ["O", 0.0833, 0.1851, 0.7169], ["Si", 0.7022, 0.4715, 0.4884], ["Si", 0.3005, 0.8176, 0.7253], ["O", 0.4947, 0.1594, 0.0584], ["Si", 0.4795, 0.6942, 0.1866], ["O", 0.1466, 0.6204, 0.1393], ["Si", 0.5857, 0.5202, 0.8497], ["Si", 0.2403, 0.6812, 0.0649], ["O", 0.8737, 0.3358, 0.2748], ["O", 0.1504, 0.3233, 0.5606], ["Si", 0.7141, 0.1516, 0.8225], ["O", 0.3427, 0.3066, 0.4594], ["O", 0.4644, 0.6662, 0.3169], ["O", 0.5465, 0.8874, 0.8102], ["O", 0.1092, 0.0058, 0.1321], ["Si", 0.1388, 0.1962, 0.5986], ["O", 0.6256, 0.0125, 0.4102], ["Si", 0.7772, 0.2736, 0.5908], ["O", 0.6905, 0.5725, 0.7838], ["Si", 0.1114, 0.1483, 0.368], ["O", 0.176, 0.053, 0.862], ["Si", 0.0292, 0.6049, 0.2064], ["Si", 0.8804, 0.4031, 0.1616], ["O", 0.1652, 0.6791, 0.5093], ["O", 0.8874, 0.502, 0.6988], ["O", 0.642, 0.4279, 0.3756], ["O", 0.2661, 0.1445, 0.587], ["Si", 0.681, 0.5534, 0.0701], ["Si", 0.5647, 0.1407, 0.1762], ["O", 0.5239, 0.8165, 0.1591], ["O", 0.9087, 0.1103, 0.0983], ["O", 0.7957, 0.6896, 0.6384], ["O", 0.7889, 0.1949, 0.9246], ["O", 0.6889, 0.3794, 0.5862], ["Si", 0.0555, 0.0979, 0.8173], ["O", 0.2133, 0.8764, 0.4452], ["O", 0.1481, 0.2749, 0.3495], ["O", 0.1844, 0.8377, 0.6602], ["O", 0.1902, 0.8073, 0.0572], ["O", 0.4791, 0.6047, 0.8718], ["O", 0.6427, 0.9147, 0.0013], ["O", 0.0508, 0.603, 0.3392], ["O", 0.2603, 0.6226, 0.9438], ["O", 0.6572, 0.2308, 0.1913], ["Si", 0.6815, 0.7089, 0.5661], ["Si", 0.1162, 0.5712, 0.4513], ["Si", 0.3764, 0.2212, 0.5606], ["O", 0.7648, 0.4788, 0.1431], ["O", 0.5408, 0.4172, 0.7785], ["O", 0.749, 0.8084, 0.8465], ["O", 0.4827, 0.1397, 0.2885], ["O", 0.3277, 0.4707, 0.7923], ["O", 0.9048, 0.3248, 0.052], ["Si", 0.5311, 0.8642, 0.6783], ["Si", 0.8734, 0.8143, 0.1518], ["Si", 0.281, 0.9505, 0.36], ["Zn", 0.9437, 0.9358, 0.6377], ["O", 0.3631, 0.6775, 0.1213], ["O", 0.9358, 0.7042, 0.1945], ["O", 0.6165, 0.0149, 0.1815], ["O", 0.4037, 0.2923, 0.8973], ["O", 0.2138, 0.4801, 0.417], ["O", 0.5773, 0.6, 0.1484], ["O", 0.9812, 0.4916, 0.1604], ["O", 0.7524, 0.2008, 0.7012], ["O", 0.2183, 0.0709, 0.3471], ["O", 0.7009, 0.8085, 0.4774], ["O", 0.891, 0.8132, 0.0156], ["Si", 0.8197, 0.7337, 0.9342], ["Si", 0.8157, 0.6056, 0.7438], ["Si", 0.9856, 0.0357, 0.1783], ["Si", 0.6646, 0.9113, 0.8701], ["O", 0.2771, 0.8975, 0.2357], ["O", 0.3035, 0.8801, 0.8445], ["O", 0.6092, 0.9519, 0.614], ["O", 0.9064, 0.3223, 0.5929], ["O", 0.3988, 0.0795, 0.8712], ["O", 0.6302, 0.4792, 0.9707], ["O", 0.7702, 0.2121, 0.4693], ["Si", 0.9224, 0.4551, 0.5767], ["Si", 0.4721, 0.1777, 0.926], ["O", 0.0093, 0.845, 0.5315], ["O", 0.3019, 0.9884, 0.0353], ["Si", 0.1382, 0.8092, 0.5351], ["Zn", 0.7286, 0.289, 0.3155], ["Si", 0.2146, 0.3507, 0.4427], ["Si", 0.6305, 0.8929, 0.1334], ["O", 0.8177, 0.9871, 0.5278], ["O", 0.4777, 0.1445, 0.5128], ["O", 0.9728, 0.0075, 0.7695], ["O", 0.408, 0.9692, 0.4006]]}, "run_times": ["r²SCAN and HSE06 on the channel's crystal in our DFT code (8 atoms): 8 s on 16 vCPUs (Intel Xeon).", "melt, quench and vibrations of the glass with PET-MAD, 6 runs (116 atoms): 1,247 to 2,965 s each on 4 vCPUs (AMD EPYC, Intel Xeon).", "r²SCAN relaxation of the glass in our DFT code, 6 runs (116 atoms): 167 to 259 s each on 16 vCPUs (AMD EPYC, Intel Xeon).", "levels of the glass in our DFT code, once with HSE06 and twice with dielectric-dependent PBE0, 6 runs (116 atoms): 216 to 389 s each on 16 vCPUs (AMD EPYC, Intel Xeon).", "melt and quench of the insulator on the channel with PET-MAD, 10 runs (290 atoms): 1,285 to 1,750 s each on 16 vCPUs (AMD EPYC).", "r²SCAN relaxation of the stack in our DFT code, 10 runs (386 atoms): 127 to 321 s each on 16 vCPUs (AMD EPYC, Intel Xeon)."]}